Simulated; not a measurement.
{"formula": "NaTbSnCl6", "space_group": "P-31c", "property": "effective masses", "method": {"name": "r²SCAN+rVV10 without spin–orbit coupling or phonons, as the bare bands' conductivity masses, averaged over each edge's carriers at 300 K", "program": "Our DFT code and BoltzTraP2 26.3.1", "known_error": "We have no test with 4f electrons in the core, and in our tests against HSE06 with spin–orbit coupling, r²SCAN's mean masses were 8% off for the electrons of 12 semiconductors and 13% off for the holes of nine, which were mostly too light."}, "notes": ["A carrier's mass is the harmonic mean over directions.", "The distance to the next band is the least at one k-point, among the states within 0.1 eV of the edge.", "Spin–orbit coupling on its heavy atoms can change the masses markedly.", "Real 4f levels, which are left out, can lie within the gap, and then take the place of a band edge.", "The remaining notes are on the crystal's structure and ground state.", "Tb is calculated as trivalent, with its 4f electrons held in the core, so their moment and levels are left out. Its PAW file is pslibrary's, regenerated with an added f projector that was set by agreement with VASP.", "The gap in r²SCAN+rVV10 is usually too narrow, but the 4f levels that are left out, above all Pr's and Tb's, can really lie inside a wide gap, and make the real one narrower still.", "The ground state's values with spin–orbit coupling are our DFT code's without it, plus the changes that VASP finds in r²SCAN, since our DFT code can't add it with our PAW files that hold 4f electrons in the core."], "structure": {"cell": {"a": 6.878, "c": 12.128}, "sites": [["Na", "2c", "1/3", "2/3", 0.25], ["Tb", "2d", "2/3", "1/3", 0.25], ["Sn", "2b", 0, 0, 0], ["Cl", "12i", 0.0108, 0.3529, 0.6267]], "relaxed_in": "r²SCAN+rVV10", "starting_structure": "a calculated one from the Alexandria database"}, "values": {"electron_mass_mₑ": 1.3, "electron_masses_by_direction_mₑ": {"in the ab plane": 1.6, "along c": 0.9}, "electron_density_of_states_mass_mₑ": 2.6, "effective_density_of_conduction_states_at_300_K_per_cm3": 1e+20, "conduction_bottom_at": "M", "distance_to_the_next_conduction_band_eV": 0.17, "hole_mass_mₑ": 0.75, "hole_masses_by_direction_mₑ": {"in the ab plane": 0.75, "along c": 0.73}, "hole_density_of_states_mass_mₑ": 0.71, "effective_density_of_valence_states_at_300_K_per_cm3": 1.5e+19, "valence_top_at": "Γ", "distance_to_the_next_valence_band_eV": 0.52}, "ground_state": {"method": "r²SCAN+rVV10", "program": "our DFT code", "energy_above_hull_meV_per_atom": 40, "magnetic_order_without_4f_moments": "none"}, "run_times": {"this_property": ["Our DFT code, r²SCAN+rVV10 single point with band energies, 5 runs (18 atoms, 32 k-points): from 10 s (bands at 24 k-points) to 41 s (bands at 320 k-points) on 16 vCPUs (Intel Xeon), summing to 2.3 min.", "BoltzTraP2, band interpolation and Boltzmann transport (18 atoms, 6 bands, 289 irreducible k-points): 3 s on 4 vCPUs (AMD EPYC).", "Together these used 37 vCPU-minutes."]}}